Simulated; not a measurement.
{"formula": "C10H14O", "space_group": "Cmc2_1", "property": "spin–orbit splittings at the band edges", "method": {"name": "r²SCAN with spin–orbit coupling", "program": "dft", "known_error": "In our tests on 11 semiconductors with no atom heavier than tellurium, r²SCAN's split-off energies were typically 5% under the measured ones (in Carrier and Wei, arXiv:cond-mat/0403409), while its gaps are usually too narrow, and its spin splittings have had only one test against measurement (Sakano et al., arXiv:1205.3005)."}, "notes": ["The bands, and so the gap, were made self-consistent with spin–orbit coupling, with no atom moved.", "Coordinates of k are in the reciprocal axes of the conventional cell.", "The remaining notes are on the crystal's structure and ground state.", "In a crystal of molecules, the gap in r²SCAN+rVV10 was typically 35 to 45% narrower than by G₀W₀ in our tests."], "values": {"r²SCAN_gap_without_the_coupling_eV": 3.86, "r²SCAN_gap_with_the_coupling_eV": 3.86, "valence_top_at": "zone-boundary point k = (0, 1, 0)", "conduction_bottom_at": "zone-boundary point k = (0, 1, 0)", "valence_spin_splitting_meV": 0, "valence_spin_splitting_coefficient_α_eV_Å": "under 0.05", "conduction_spin_splitting_meV": 0, "conduction_spin_splitting_coefficient_α_eV_Å": "under 0.05"}, "structure": {"cell": {"a": 6.776, "b": 10.485, "c": 10.329}, "sites": [["C", "4a", 0, 0.084, 0], ["C", "4a", 0, 0.1226, 0.143], ["C", "4a", 0, 0.2683, 0.1528], ["C", "4a", 0, 0.3336, 0.8788], ["C", "8b", 0.1842, 0.137, 0.9329], ["C", "8b", 0.1839, 0.3222, 0.0865], ["C", "8b", 0.1854, 0.284, 0.9423], ["H", "4a", 0, 0.0201, 0.492], ["H", "4a", 0, 0.2987, 0.2542], ["H", "8b", 0.131, 0.0841, 0.1913], ["H", "8b", 0.1823, 0.2157, 0.6321], ["H", "8b", 0.1816, 0.3993, 0.4792], ["H", "8b", 0.1887, 0.1062, 0.8317], ["H", "8b", 0.1864, 0.426, 0.0972], ["H", "8b", 0.1869, 0.1757, 0.3923], ["O", "4a", 0, 0.4046, 0.7852]], "relaxed_in": "r²SCAN+rVV10", "starting_structure": "a measured one from the Crystallography Open Database"}, "ground_state": {"method": "r²SCAN+rVV10", "program": "dft", "energy_above_hull_meV_per_atom": 91, "magnetic_order": "none"}, "notes_on_the_results": {"notes": ["Without the coupling, neither edge is a threefold level that lies clear of the other bands, so no split-off energy is given.", "Spins at the valence edge: the band's two branches lie within 1 meV of each other. Near the zone-boundary point k = (0, 1, 0) they have no splitting that is linear in k, or one with a coefficient under 0.05 eV Å.", "Spins at the conduction edge: the band's two branches lie within 1 meV of each other. Near the zone-boundary point k = (0, 1, 0) they have no splitting that is linear in k, or one with a coefficient under 0.05 eV Å.", "The remaining notes are on the crystal's structure and ground state.", "Its volume ends 8% smaller than in the measured structure from which it began. The calculation leaves out thermal and zero-point expansion."]}, "run_times": {"this_property": ["r²SCAN single point (50 atoms, 32 k-points): 11 s on 4 vCPUs (AMD EPYC).", "r²SCAN single point (50 atoms, 108 k-points): 10 s on 16 vCPUs (AMD EPYC).", "r²SCAN single point with band energies, 2 runs (50 atoms, 32 k-points): 6 s (bands at 4 k-points) and 18 s (bands at 54 k-points) on 16 vCPUs (AMD EPYC).", "r²SCAN+SOC single point with band energies (50 atoms, 32 k-points, with a search for the band edges over many further k-points): 60 s on 16 vCPUs (AMD EPYC).", "Together these used 26 vCPU-minutes."]}}